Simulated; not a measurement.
{"material": "amorphous SiO₂/largely crystalline HfO₂ with an oxide layer of 50% Po and 50% Ta", "family": "dipole layers between amorphous silica and largely crystalline hafnia", "design": {"dopant": "Po", "codopant": "Ta", "share": 50}, "added_cations_1e14_per_cm2": {"Po": 3.63, "Ta": 3.63}, "method": "Learned potentials made this structure. NEP89 quenched the two films, and PET-MAD relaxed them, and then, with every mass set to 25 u, melted the middle of the stack at 5000 K, held it at 3200 K for 4.5 ps, cooled it to 1400 K in 9 ps and then to 100 K, and relaxed it. r²SCAN at 500 eV (PAW, Γ point, dipole correction) then relaxed it for up to 12 steps, towards 0.12 eV/Å. Atoms tagged 0 stayed where the potentials put them, and those tagged 2 moved as one body. The undoped stacks' and crystalline oxides' values were calculated beforehand in the DFT code, with the same PAW files. A threshold shift is the vacuum step of a blank, which is the same stack with a layer of HfO₂, less this stack's.", "check_against_measurements": "This method missed its check: for six elements, differences between mean shifts were 0.32 V off, where 0.25 was allowed and predicting no change gives 0.44. That supports a large change's direction, and not its size. The other quantities are unchecked. No measured shift was compared for Po.", "limits": "There is no silicon channel, gate metal or fixed charge, and the layer was put at the interface by hand. The potentials have no explicit long-range electrostatics. PET-MAD's energies favour large dipoles more than r²SCAN's do, so it probably exaggerates differences between layers. The slab's free faces can set its gap. The melt's height is fixed by an assumed volume for each oxide, which the added thickness mostly repeats.", "note": "This is one small glass. Its step scatters from glass to glass by 0.6 to 1.2 V, depending on the layer, so only the mean of many is a prediction. A state's shares are as the DFT code divides it among the atoms, and another division would give other shares.", "zero_of_the_shifts": "The blank only adds HfO₂ to HfO₂, which should shift nothing, yet its vacuum step lies 0.26 ± 0.05 V from that of the stack with no layer, for an unknown cause. So the zero of these shifts is unsure by about that much, and those from the blank were mostly more negative than the measured ones.", "threshold_shift_of_all_cells_V": {"mean": -0.796, "standard_error": 0.076, "cells": 125, "mean_from_the_stack_with_no_layer": -0.512}, "r2SCAN": {"vacuum_step_hafnia_less_silica_eV": -0.825, "slab_gap_eV": 3.024, "highest_filled_state_shares": {"Si": 0.0, "O": 0.9, "Hf": 0.03, "Po": 0.07, "Ta": 0.0}, "lowest_empty_state_shares": {"Si": 0.0, "O": 0.47, "Hf": 0.04, "Po": 0.45, "Ta": 0.03}, "threshold_shift_V": -0.026, "largest_force_left_eV_per_angstrom": 0.692, "dopants": {"Po": {"effective_coordination_number": 3.8, "oxygen_bond_angstrom": 2.1, "share_of_its_oxygens_on_Si": 0.2, "share_of_its_oxygens_on_Hf": 0.6}, "Ta": {"effective_coordination_number": 4.6, "oxygen_bond_angstrom": 1.911, "share_of_its_oxygens_on_Si": 0.27, "share_of_its_oxygens_on_Hf": 0.33}}, "Si_O_Si_bridges": 44, "oxygens_on_one_Si": 8, "O_O_bonds": 0}, "structure_from_the_learned_potentials": {"cell_angstrom": [10.5, 10.5, 30.0], "elements": "Si O Si O O O O O O Si O O O O Si Si O Si O Si O O O O Si O Si Si O O Si O O Si Si Si O O O Si O Si O O O Si Si Si Si O O O O O O O O O O O Si Si O O Si O O Si O O O O O O O Hf Hf O O Hf O O O Hf O O Hf O Hf O O Hf O Hf O O Hf Hf O O Hf O O Hf O O O O Hf Hf Hf O O O O O Hf O Hf O O O O O O O O Hf Hf O O O Hf Hf Hf O O O O O O Hf Hf O O O O Po O O O Po O Po O O Ta Ta O Po O O O O Ta O Ta O O O", "tags": "00010100001101010001111001111001111101100101001000011001000111011110001111212111112121212121211111221211212122221112212222211211122122121222122211111111111111111111111111", "positions_angstrom": [[9.522, 5.212, 6.546], [1.116, 10.161, 7.756], [8.882, 2.516, 6.539], [2.359, 9.682, 11.647], [2.77, 6.05, 5.713], [8.494, 3.025, 12.439], [8.828, 3.955, 5.762], [6.67, 3.954, 9.112], [2.35, 8.626, 5.831], [1.227, 9.735, 6.166], [3.986, 8.108, 10.271], [7.824, 6.446, 13.161], [7.623, 1.512, 6.272], [7.008, 0.859, 12.893], [9.323, 7.994, 6.485], [3.463, 4.43, 9.257], [2.025, 3.406, 5.451], [4.542, 7.228, 8.996], [2.175, 1.933, 7.501], [3.136, 0.534, 11.181], [8.526, 1.093, 10.652], [2.207, 4.267, 10.266], [2.585, 1.924, 11.762], [5.944, 7.46, 8.178], [6.15, 8.318, 6.798], [4.692, 0.443, 11.585], [9.181, 6.868, 12.334], [10.182, 7.993, 9.622], [2.913, 0.572, 9.578], [8.635, 5.38, 7.913], [1.447, 2.0, 6.044], [9.821, 9.508, 9.958], [6.334, 2.39, 11.006], [5.41, 3.172, 14.806], [9.625, 4.012, 11.764], [2.084, 3.462, 11.685], [1.71, 0.561, 5.323], [4.274, 3.076, 9.564], [4.806, 10.352, 14.092], [3.375, 7.465, 6.281], [9.518, 6.581, 5.703], [7.643, 1.83, 11.747], [7.717, 8.217, 6.378], [4.43, 5.702, 9.553], [3.365, 7.484, 7.907], [2.111, 4.739, 6.427], [2.503, 8.174, 11.02], [8.258, 4.146, 8.888], [6.875, 0.624, 7.438], [3.033, 4.495, 7.722], [9.944, 7.774, 7.991], [8.732, 3.724, 15.001], [0.508, 3.225, 11.928], [5.924, 9.937, 6.89], [8.842, 2.826, 8.137], [0.199, 1.301, 9.296], [4.935, 7.755, 5.826], [0.576, 4.932, 6.925], [10.242, 9.147, 5.797], [1.265, 7.786, 10.022], [9.289, 0.406, 9.417], [5.809, 2.674, 9.524], [5.98, 1.523, 8.43], [9.237, 7.175, 10.706], [5.351, 0.88, 13.016], [9.073, 4.26, 10.266], [9.79, 8.212, 13.088], [1.67, 0.915, 8.654], [10.326, 1.927, 6.167], [8.086, 10.448, 8.283], [2.882, 4.299, 12.813], [2.411, 7.16, 12.287], [4.072, 8.059, 15.489], [6.453, 2.111, 15.504], [1.406, 4.62, 24.672], [1.476, 10.313, 19.578], [8.411, 6.065, 23.142], [1.433, 9.333, 14.871], [2.965, 9.021, 18.968], [10.146, 7.721, 20.519], [4.336, 10.451, 17.043], [1.538, 3.63, 20.632], [6.654, 2.23, 22.666], [10.226, 2.691, 20.537], [1.399, 2.177, 24.609], [8.237, 8.89, 20.46], [3.155, 3.472, 24.248], [4.938, 8.84, 20.557], [6.656, 3.479, 24.253], [6.575, 3.779, 18.985], [4.909, 9.871, 24.669], [3.229, 2.424, 20.568], [10.153, 7.472, 22.651], [3.108, 7.671, 20.477], [8.45, 1.062, 20.86], [9.292, 6.876, 18.827], [3.404, 10.117, 15.444], [4.732, 10.315, 19.009], [6.659, 10.199, 22.855], [8.412, 9.877, 24.666], [6.618, 2.355, 20.515], [3.159, 4.943, 22.857], [10.16, 4.267, 19.135], [6.587, 7.703, 20.534], [10.156, 10.198, 22.845], [8.7, 1.76, 17.14], [3.154, 2.222, 22.661], [1.285, 6.371, 20.634], [4.909, 0.814, 23.146], [10.159, 8.726, 24.235], [1.407, 0.811, 23.134], [10.148, 2.226, 22.655], [4.876, 1.056, 20.98], [3.45, 3.753, 18.984], [8.387, 6.302, 21.018], [8.407, 2.184, 24.618], [4.909, 6.062, 23.145], [3.064, 1.06, 19.099], [3.16, 8.725, 24.239], [6.669, 7.478, 22.66], [3.162, 7.471, 22.656], [3.161, 10.195, 22.848], [4.903, 4.623, 24.677], [9.64, 6.368, 15.082], [2.345, 5.779, 15.037], [1.408, 7.429, 24.604], [4.893, 6.336, 21.081], [1.693, 4.861, 18.905], [8.267, 5.028, 19.269], [8.419, 7.434, 24.617], [6.658, 4.95, 22.863], [6.014, 8.729, 18.165], [8.407, 0.818, 23.14], [1.408, 6.057, 23.138], [4.961, 4.94, 19.568], [4.902, 2.18, 24.622], [1.449, 1.143, 21.102], [4.914, 7.43, 24.615], [8.408, 4.628, 24.673], [10.158, 4.944, 22.852], [6.51, 0.894, 19.064], [6.664, 8.727, 24.245], [10.154, 3.474, 24.244], [1.41, 9.871, 24.659], [10.391, 9.16, 19.018], [9.62, 8.625, 16.354], [4.959, 2.408, 13.444], [5.24, 7.27, 16.985], [9.966, 5.437, 12.439], [9.368, 0.454, 14.63], [10.384, 1.224, 19.122], [2.079, 3.35, 15.41], [1.518, 3.582, 17.273], [8.601, 0.005, 19.024], [6.839, 7.015, 15.709], [6.216, 4.561, 14.553], [8.333, 1.964, 15.44], [9.846, 6.757, 16.994], [1.015, 6.262, 17.467], [3.596, 6.14, 13.624], [2.403, 1.339, 15.335], [4.132, 3.603, 15.694], [4.971, 3.58, 21.019], [8.359, 3.552, 20.743], [7.887, 5.584, 14.96], [3.386, 6.261, 18.992], [10.152, 9.229, 14.674], [1.413, 8.868, 20.998], [8.436, 5.384, 17.031], [6.518, 6.303, 19.068]]}, "structure_after_r2SCAN": {"cell_angstrom": [10.5, 10.5, 30.0], "elements": "Si O Si O O O O O O Si O O O O Si Si O Si O Si O O O O Si O Si Si O O Si O O Si Si Si O O O Si O Si O O O Si Si Si Si O O O O O O O O O O O Si Si O O Si O O Si O O O O O O O Hf Hf O O Hf O O O Hf O O Hf O Hf O O Hf O Hf O O Hf Hf O O Hf O O Hf O O O O Hf Hf Hf O O O O O Hf O Hf O O O O O O O O Hf Hf O O O Hf Hf Hf O O O O O O Hf Hf O O O O Po O O O Po O Po O O Ta Ta O Po O O O O Ta O Ta O O O", "tags": "00010100001101010001111001111001111101100101001000011001000111011110001111212111112121212121211111221211212122221112212222211211122122121222122211111111111111111111111111", "positions_angstrom": [[9.522, 5.212, 6.546], [1.116, 10.161, 7.756], [8.882, 2.516, 6.539], [2.362, 9.663, 11.628], [2.77, 6.05, 5.713], [8.478, 3.027, 12.421], [8.828, 3.955, 5.762], [6.67, 3.954, 9.112], [2.35, 8.626, 5.831], [1.227, 9.735, 6.166], [3.982, 8.1, 10.271], [7.788, 6.233, 13.085], [7.623, 1.512, 6.272], [6.97, 0.94, 12.957], [9.323, 7.994, 6.485], [3.448, 4.428, 9.259], [2.025, 3.406, 5.451], [4.542, 7.228, 8.996], [2.175, 1.933, 7.501], [3.148, 0.493, 11.121], [8.507, 1.048, 10.681], [2.167, 4.231, 10.225], [2.553, 1.867, 11.664], [5.944, 7.46, 8.178], [6.15, 8.318, 6.798], [4.702, 0.432, 11.54], [9.108, 6.738, 12.268], [10.164, 7.944, 9.63], [2.944, 0.51, 9.516], [8.635, 5.38, 7.913], [1.447, 2.0, 6.044], [9.774, 9.453, 9.991], [6.322, 2.369, 10.994], [5.222, 3.103, 14.806], [9.635, 3.971, 11.739], [2.048, 3.407, 11.637], [1.71, 0.561, 5.323], [4.27, 3.078, 9.557], [4.792, 10.296, 14.033], [3.375, 7.465, 6.281], [9.518, 6.581, 5.703], [7.628, 1.833, 11.746], [7.717, 8.217, 6.378], [4.414, 5.7, 9.55], [3.365, 7.484, 7.907], [2.111, 4.739, 6.427], [2.497, 8.138, 11.029], [8.258, 4.146, 8.888], [6.875, 0.624, 7.438], [3.033, 4.495, 7.722], [9.944, 7.774, 7.991], [8.547, 3.55, 15.006], [0.472, 3.12, 11.86], [5.924, 9.937, 6.89], [8.842, 2.826, 8.137], [0.194, 1.256, 9.32], [4.935, 7.755, 5.826], [0.576, 4.932, 6.925], [10.242, 9.147, 5.797], [1.249, 7.766, 10.033], [9.279, 0.362, 9.444], [5.802, 2.68, 9.517], [5.98, 1.523, 8.43], [9.2, 7.064, 10.636], [5.288, 0.882, 13.001], [9.072, 4.242, 10.256], [9.657, 8.113, 12.968], [1.67, 0.915, 8.654], [10.326, 1.927, 6.167], [8.086, 10.448, 8.283], [2.779, 4.224, 12.788], [2.405, 7.154, 12.309], [3.928, 7.816, 14.987], [6.226, 2.002, 15.468], [0.896, 4.13, 24.461], [0.976, 9.814, 19.281], [7.901, 5.575, 22.931], [1.289, 9.191, 14.736], [2.541, 8.544, 18.802], [9.699, 7.296, 20.365], [3.954, 9.788, 16.897], [1.026, 3.152, 20.411], [6.144, 1.74, 22.455], [9.732, 2.167, 20.329], [0.889, 1.687, 24.398], [7.828, 8.442, 20.276], [2.645, 2.983, 24.037], [4.502, 8.348, 20.341], [6.146, 2.99, 24.042], [6.112, 3.36, 18.78], [4.399, 9.381, 24.458], [2.713, 1.948, 20.352], [9.643, 6.982, 22.44], [2.634, 7.181, 20.285], [7.944, 0.594, 20.654], [8.819, 6.375, 18.803], [3.207, 9.934, 15.169], [4.282, 9.86, 18.921], [6.149, 9.709, 22.644], [7.902, 9.387, 24.456], [6.153, 1.941, 20.33], [2.649, 4.454, 22.646], [9.662, 3.735, 18.892], [6.158, 7.201, 20.34], [9.645, 9.709, 22.634], [8.378, 1.203, 16.863], [2.644, 1.732, 22.45], [0.79, 5.912, 20.495], [4.399, 0.324, 22.936], [9.649, 8.236, 24.024], [0.897, 0.321, 22.923], [9.638, 1.736, 22.444], [4.378, 0.572, 20.742], [2.943, 3.276, 18.781], [7.783, 5.795, 20.823], [7.897, 1.694, 24.407], [4.399, 5.572, 22.934], [2.578, 0.574, 18.861], [2.65, 8.235, 24.028], [6.159, 6.988, 22.449], [2.652, 6.981, 22.445], [2.651, 9.705, 22.637], [4.393, 4.133, 24.466], [9.462, 6.288, 15.186], [2.355, 5.581, 15.055], [0.898, 6.939, 24.393], [4.433, 5.856, 20.856], [1.196, 4.412, 18.7], [7.815, 4.568, 19.058], [7.908, 6.944, 24.406], [6.148, 4.46, 22.652], [5.896, 8.489, 18.053], [7.897, 0.328, 22.929], [0.898, 5.567, 22.927], [4.457, 4.476, 19.333], [4.392, 1.69, 24.411], [0.948, 0.644, 20.854], [4.404, 6.94, 24.404], [7.898, 4.138, 24.462], [9.648, 4.454, 22.642], [6.084, 0.492, 18.851], [6.154, 8.237, 24.034], [9.644, 2.984, 24.033], [0.9, 9.381, 24.448], [10.002, 8.482, 18.545], [9.303, 8.636, 16.104], [4.821, 2.39, 13.396], [5.059, 7.173, 16.778], [10.023, 5.384, 12.409], [9.286, 0.42, 14.337], [9.856, 0.655, 18.929], [1.94, 3.272, 15.164], [1.109, 3.438, 16.936], [8.016, -0.452, 18.797], [6.638, 6.988, 15.583], [6.01, 4.508, 14.594], [8.092, 1.756, 15.21], [9.523, 6.832, 17.066], [0.6, 6.1, 17.46], [3.576, 6.123, 13.645], [2.398, 1.227, 15.178], [3.947, 3.469, 15.727], [4.472, 3.105, 20.786], [7.887, 3.084, 20.545], [7.751, 5.435, 14.981], [2.872, 5.78, 18.837], [10.001, 9.179, 14.503], [0.89, 8.444, 20.76], [8.069, 5.279, 16.91], [5.965, 5.917, 18.743]]}, "run_times": ["melt and quench of 2 cells with the learned potential PET-MAD, 64 runs (170 atoms): 2,126 to 9,686 s each on 4 vCPUs (AMD EPYC, Intel Xeon).", "r²SCAN relaxation, 126 runs (170 atoms): 477 to 2,727 s each on 16 vCPUs (AMD EPYC, Intel Xeon).", "HSE06 single point, 4 runs (170 atoms): 732 to 1,342 s each on 16 vCPUs (AMD EPYC, Intel Xeon)."]}